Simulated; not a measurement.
{"molecule": "As2H4", "what": "The cross section and rate for the ionisation of diarsane by electrons, with its polarisability, in the gas", "formula": "H4As2", "smiles": "[AsH2][AsH2]", "about": "Each species is calculated as one molecule in vacuum, in its lowest form found. Molecules are chosen to fill series, and some have never been made.", "series": ["The ions of the hydrides E2H4 of groups 14 and 15, in the gas"], "method": {"structure": "The lowest form found of the neutral, a singlet, from starts that the learned potential OrbMol-v2 proposed. It was relaxed in ωB97X-D3(BJ), in PySCF.", "cross_section": "The binary-encounter-Bethe (BEB) model of Kim and Rudd (Phys. Rev. A 50, 3954), a formula with no fitted constant, on the binding and kinetic energies of Hartree–Fock orbitals from PySCF 2.15.1. Those are in def2-TZVP. The level with the largest share (95%) of the orbital that ωB97X-D3(BJ)'s ion lacks is moved to ωB97M-V's vertical ionisation energy, as is any that lies above that, and the others keep Hartree–Fock's energies, which are often too deep. The rates depend strongly on those levels, so they're rougher than the peak. It's the total over all the ions that a collision gives, but leaves out excitation followed by autoionisation. Orbitals of like energies are listed together. Atoms beyond Ne have that basis uncontracted, and SBKJC core potentials, after Huo and Kim (Chem. Phys. Lett. 319, 576). Ionisation from those cores is left out.", "on_G₀W₀'s_levels": "The same sum, on ωB97X-D3(BJ)'s orbitals in that basis, with their binding energies from PySCF's G₀W₀ (density-fitted, by analytic continuation), and with no level moved. Each estimates a band of the photoelectron spectrum, without spin–orbit coupling, though beyond about 20 eV a real band often breaks up into satellites. Levels that DFT puts deeper than 40 eV only keep DFT's energies, and are marked so. A level's make-up is Löwdin's, in the free atoms' orbitals.", "dipole_and_polarisability": "ωB97M-V without its VV10 term, in PySCF, with all electrons in x2c-TZVPPall and diffuse functions. The polarisability is the electronic part alone, from the dipole in small static fields."}, "checks_against_measurements": ["On 13 measured peak cross sections of main-group molecules (etchants, CO2 and halides of Si, Ga, Ge and Sn), BEB on Hartree–Fock's levels is off by a mean of 1.54 Å² (20.6%), and it misses the limits that were set beforehand (20% in values, 50% in their differences, and 85% of those with the right sign). Its mean signed error is -9.8%, and its largest is 3.71 Å². Its differences between related molecules are 38% off, and 10 of the 11 that are clearly not zero have the right sign. On those 13, BEB on G₀W₀'s levels is off by 22.7%, and misses the limits too. On 7 more (alcohols, oxides of nitrogen and C2H2), which are too few to judge, the two are off by 12.5% and 20.6%, or 16.1% and 19.5% with a rough value for SiMe4.", "The rates, and the cross sections away from the peak, aren't checked.", "On 240 measured photoelectron bands up to 20 eV, of 50 small closed-shell molecules with no metal (matched in order), G₀W₀ is off by a mean of 0.24 eV (1.6%) and at most 1.0 eV, which passes the limit of 3% that was set beforehand. On 58 measured first bands of closed shells, many with heavy atoms, G₀W₀ is off by a mean of 0.15 eV (1.3%) and at most 0.5 eV, which passes the limit of 3% that was set beforehand. Radicals' aren't checked.", "On 16 measured polarisabilities (of hydrides, halides, three metallocenes and OsO4), ωB97M-V is off by a mean of 0.31 Å³ (3.6%), which passes the limit of 6% that was set beforehand, as do its trends. It had no case like this one, so this counts as unchecked."], "vertical_ionisation_energy_eV": {"ωB97M-V": 9.0, "PBE0-D3(BJ)": 8.96, "r²SCAN-D4": 8.96, "B2GP-PLYP-D3(BJ)": 8.98, "CCSD(T)": 9.06}, "Hartree–Fock_orbitals_[binding_eV,kinetic_eV,electrons]": [[9.0, 13.6, 2, "moved to the ionisation energy"], [11.6, 15.0, 2], [11.8, 12.2, 2], [12.9, 15.8, 2], [14.2, 13.6, 2], [21.0, 11.2, 2], [24.0, 8.4, 2]], "BEB_cross_section_Å²": {"10 eV": 0.265, "12 eV": 0.869, "15 eV": 2.58, "20 eV": 5.13, "30 eV": 8.09, "50 eV": 9.74, "70 eV": 9.61, "100 eV": 8.79, "200 eV": 6.37, "500 eV": 3.48, "1000 eV": 2.05}, "its_peak": {"eV": 56, "Å²": 9.79}, "BEB_rate_coefficient_for_Maxwellian_electrons_m³_per_s": {"kT = 2 eV": {"value": 4.8e-16, "with_the_methods'_highest_and_lowest_ionisation_energies": [4.7e-16, 4.9e-16]}, "kT = 3 eV": {"value": 3.4e-15, "with_the_methods'_highest_and_lowest_ionisation_energies": [3.3e-15, 3.4e-15]}, "kT = 5 eV": {"value": 1.9e-14, "with_the_methods'_highest_and_lowest_ionisation_energies": [1.9e-14, 1.9e-14]}, "kT = 10 eV": {"value": 8.5e-14, "with_the_methods'_highest_and_lowest_ionisation_energies": [8.4e-14, 8.5e-14]}}, "on_G₀W₀'s_levels": {"G₀W₀_levels_[binding_eV,kinetic_eV,electrons,make-up]": [[9.1, 14.0, 2, "81% As 4p"], [11.3, 15.1, 2, "68% As 4p, 27% H 1s"], [11.4, 12.3, 2, "70% As 4p"], [12.4, 16.0, 2, "59% H 1s, 39% As 4p"], [13.5, 13.6, 2, "50% As 4p, 47% H 1s"], [18.9, 11.4, 2, "58% As 4s, 32% H 1s"], [21.1, 8.5, 2, "69% As 4s, 23% H 1s"]], "BEB_cross_section_Å²": {"10 eV": 0.237, "12 eV": 0.924, "15 eV": 2.82, "20 eV": 5.5, "30 eV": 8.71, "50 eV": 10.4, "70 eV": 10.2, "100 eV": 9.29, "200 eV": 6.7, "500 eV": 3.65, "1000 eV": 2.14}, "its_peak": {"eV": 54, "Å²": 10.4}, "BEB_rate_coefficient_for_Maxwellian_electrons_m³_per_s": {"kT = 2 eV": 5e-16, "kT = 3 eV": 3.6e-15, "kT = 5 eV": 2e-14, "kT = 10 eV": 9.1e-14}, "agreement": "Its first level, at 9.08 eV, is 1% above ωB97M-V's vertical ionisation energy. Its peak is 6% above that on Hartree–Fock's levels, and its rate at kT = 3 eV is 6% above theirs."}, "in_ωB97M-V": {"dipole_moment_D": 0.0, "mean_polarisability_Å³": 10.5}, "atoms_in_ωB97X-D3(BJ)_Å": "As 0.000 0.000 0.000; As 2.004 -0.029 1.360; H -0.662 1.050 0.873; H -0.637 -1.128 0.792; H 2.667 -1.077 0.485; H 2.639 1.101 0.570", "run_times": ["ωB97X-D3(BJ) relaxations of a neutral species, with its vibrations, and its single points in four functionals and with spin–orbit coupling, and its ions at that structure, its Hartree–Fock orbitals and its dipole in small fields, in PySCF (6 atoms): 197 s on 4 vCPUs (AMD EPYC).", "ωB97X-D3(BJ) single points of a neutral and its cation, with the neutral's Hartree–Fock orbitals and G0W0 levels, in PySCF (6 atoms): 28 s on 4 vCPUs (AMD EPYC)."]}